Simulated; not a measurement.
{"material": "amorphous SiO₂/largely crystalline HfO₂ with an oxide layer of 75% P and 25% Po", "family": "dipole layers between amorphous silica and largely crystalline hafnia", "design": {"dopant": "P", "codopant": "Po", "share": 25}, "added_cations_1e14_per_cm2": {"P": 5.44, "Po": 1.81}, "method": "Learned potentials made this structure. NEP89 quenched the two films, and PET-MAD relaxed them, and then, with every mass set to 25 u, melted the middle of the stack at 5000 K, held it at 3200 K for 4.5 ps, cooled it to 1400 K in 9 ps and then to 100 K, and relaxed it. r²SCAN at 500 eV (PAW, Γ point, dipole correction) then relaxed it for up to 12 steps, towards 0.12 eV/Å. Atoms tagged 0 stayed where the potentials put them, and those tagged 2 moved as one body. The undoped stacks' and crystalline oxides' values were calculated beforehand in the DFT code, with the same PAW files. A threshold shift is the vacuum step of a blank, which is the same stack with a layer of HfO₂, less this stack's. In trials with P alone, no chain of bonds joined the silica to the hafnia in 3 of 16 cells. The shift of such a cell is that of two separate faces with the oxide between them, and not of a bonded gate stack.", "check_against_measurements": "This method missed its check: for six elements, differences between mean shifts were 0.32 V off, where 0.25 was allowed and predicting no change gives 0.44. That supports a large change's direction, and not its size. The other quantities are unchecked. No measured shift was compared for P. No measured shift was compared for Po.", "limits": "There is no silicon channel, gate metal or fixed charge, and the layer was put at the interface by hand. The potentials have no explicit long-range electrostatics. PET-MAD's energies favour large dipoles more than r²SCAN's do, so it probably exaggerates differences between layers. The slab's free faces can set its gap. The melt's height is fixed by an assumed volume for each oxide, which the added thickness mostly repeats.", "note": "This is one small glass. Its step scatters from glass to glass by 0.6 to 1.2 V, depending on the layer, so only the mean of many is a prediction. A state's shares are as the DFT code divides it among the atoms, and another division would give other shares.", "zero_of_the_shifts": "The blank only adds HfO₂ to HfO₂, which should shift nothing, yet its vacuum step lies 0.26 ± 0.05 V from that of the stack with no layer, for an unknown cause. So the zero of these shifts is unsure by about that much, and those from the blank were mostly more negative than the measured ones.", "threshold_shift_of_all_cells_V": {"mean": -1.216, "standard_error": 0.086, "cells": 121, "mean_from_the_stack_with_no_layer": -0.967}, "r2SCAN": {"vacuum_step_hafnia_less_silica_eV": 0.718, "slab_gap_eV": 2.439, "highest_filled_state_shares": {"O": 0.95, "Si": 0.0, "Hf": 0.05, "P": 0.0, "Po": 0.0}, "lowest_empty_state_shares": {"O": 0.47, "Si": 0.02, "Hf": 0.02, "P": 0.01, "Po": 0.48}, "threshold_shift_V": -1.684, "largest_force_left_eV_per_angstrom": 0.141, "dopants": {"P": {"effective_coordination_number": 3.93, "oxygen_bond_angstrom": 1.542, "share_of_its_oxygens_on_Si": 0.25, "share_of_its_oxygens_on_Hf": 0.58}, "Po": {"effective_coordination_number": 3.89, "oxygen_bond_angstrom": 2.105, "share_of_its_oxygens_on_Si": 0.0, "share_of_its_oxygens_on_Hf": 0.33}}, "Si_O_Si_bridges": 44, "oxygens_on_one_Si": 8, "O_O_bonds": 0}, "HSE06_on_that_structure": {"vacuum_step_hafnia_less_silica_eV": 0.72, "slab_gap_eV": 3.36}, "structure_from_the_learned_potentials": {"cell_angstrom": [10.5, 10.5, 30.0], "elements": "O Si Si Si O O O Si O O O O O O O Si O O Si Si O O Si O O Si O O Si O Si O Si O Si O O O Si O O O O O Si Si O O O Si O O O O Si O O Si O O O O O Si O Si O Si Si Si O O O O Hf O O O Hf Hf O Hf O Hf Hf O O Hf O O O O Hf O O O O Hf Hf O O O Hf O O Hf O O O O Hf O Hf Hf O O Hf Hf Hf O O O O O O O O O Hf O O Hf Hf Hf Hf O O O O Hf O O O O O O O O O O O O O O O O P O O O O P O P P O Po O P P Po", "tags": "000101011001010100111011011100010111100000010000100101010111101011000101121212111112222212121112122222221121222112121211212212111121221211222111111111111111111111111111111", "positions_angstrom": [[7.743, 0.365, 5.508], [9.655, 6.299, 8.127], [7.18, 1.645, 6.384], [8.678, 6.322, 11.147], [1.966, 5.513, 5.711], [2.37, 3.414, 9.586], [10.245, 7.582, 7.342], [2.831, 9.814, 10.11], [9.754, 1.37, 13.368], [6.762, 8.245, 5.314], [7.498, 1.3, 7.962], [0.596, 1.997, 11.036], [8.402, 5.485, 7.477], [6.049, 9.014, 12.384], [0.429, 5.288, 8.049], [1.464, 9.618, 12.663], [3.124, 0.401, 6.735], [3.268, 7.054, 7.473], [2.207, 6.934, 13.805], [0.599, 1.977, 12.667], [7.336, 5.5, 10.678], [9.973, 4.476, 5.757], [5.985, 6.371, 10.609], [5.441, 6.379, 12.135], [5.882, 6.712, 7.301], [10.355, 4.92, 13.421], [6.439, 7.831, 10.107], [6.929, 10.25, 10.128], [1.796, 0.036, 7.605], [5.55, 1.588, 6.184], [4.544, 6.226, 8.06], [1.702, 9.272, 11.117], [3.195, 3.532, 8.151], [9.351, 6.73, 9.707], [9.509, 10.333, 13.859], [1.694, 0.72, 13.052], [8.244, 9.17, 17.698], [1.057, 1.199, 8.499], [6.973, 10.341, 8.51], [4.412, 6.795, 5.175], [4.245, 4.676, 7.677], [9.366, 8.758, 5.323], [4.045, 2.17, 8.26], [6.434, 2.606, 13.32], [7.913, 9.271, 5.903], [8.308, 4.665, 6.08], [7.144, 5.593, 5.276], [2.264, 9.379, 8.65], [3.976, 2.025, 13.407], [2.872, 6.86, 5.895], [5.365, 10.351, 8.152], [4.722, 6.069, 9.659], [7.734, 9.245, 7.552], [4.3, 9.279, 10.516], [6.051, 6.814, 5.69], [2.889, 0.917, 10.309], [7.751, 3.126, 6.054], [5.877, 9.184, 10.772], [0.778, 6.219, 13.826], [3.001, 5.994, 12.754], [2.355, 8.511, 13.426], [1.903, 3.441, 7.139], [9.634, 5.385, 12.019], [0.908, 4.65, 6.616], [9.334, 4.69, 14.626], [4.411, 5.293, 12.686], [0.64, 10.018, 6.634], [0.274, 8.526, 6.143], [4.538, 0.976, 7.302], [1.698, 1.939, 9.842], [1.712, 7.989, 5.505], [8.065, 9.945, 13.194], [8.436, 9.945, 20.602], [2.207, 5.705, 23.004], [7.496, 0.162, 19.147], [10.18, 2.21, 22.797], [5.692, 7.507, 21.002], [2.208, 9.205, 23.007], [5.25, 2.283, 20.736], [2.123, 4.174, 19.633], [7.044, 0.673, 17.127], [9.892, 5.565, 20.641], [9.136, 1.513, 19.012], [3.674, 9.204, 24.404], [6.338, 0.461, 23.302], [7.453, 2.212, 23.005], [4.925, 5.71, 22.82], [6.338, 7.459, 23.303], [0.262, 3.437, 16.765], [4.968, 0.458, 24.777], [1.466, 2.348, 19.653], [7.784, 3.961, 24.821], [10.045, 8.958, 20.759], [6.242, 4.028, 21.256], [10.027, 6.908, 16.425], [7.45, 9.21, 23.008], [2.983, 7.327, 17.615], [3.673, 2.204, 24.404], [8.93, 2.209, 24.385], [10.222, 7.459, 24.752], [7.782, 0.462, 24.82], [10.179, 5.708, 22.797], [3.672, 5.704, 24.402], [4.925, 9.21, 22.821], [8.833, 3.892, 19.982], [1.975, 0.533, 19.484], [2.525, 7.454, 24.821], [4.848, 2.488, 16.186], [2.526, 3.954, 24.82], [4.969, 7.456, 24.778], [1.094, 0.454, 23.285], [2.231, 2.748, 15.346], [9.302, 5.032, 16.601], [1.093, 3.954, 23.283], [3.841, 0.913, 20.115], [2.525, 0.454, 24.825], [5.13, 5.587, 20.565], [8.93, 5.708, 24.385], [6.316, 9.223, 16.66], [0.946, 4.329, 21.235], [10.224, 3.956, 24.753], [3.966, 3.719, 20.277], [10.221, 0.459, 24.753], [4.969, 3.958, 24.779], [3.251, 6.058, 20.051], [4.926, 2.211, 22.822], [6.137, 0.4, 21.097], [0.686, 5.725, 19.049], [1.966, 7.392, 19.384], [0.998, 7.42, 21.164], [2.208, 2.203, 23.007], [10.065, 8.762, 16.922], [1.093, 7.455, 23.283], [8.929, 9.208, 24.385], [4.878, 9.334, 20.553], [7.452, 5.71, 23.006], [8.263, 3.358, 17.581], [5.762, 9.572, 18.711], [7.783, 7.459, 24.819], [6.338, 3.96, 23.303], [10.178, 9.209, 22.797], [3.052, 9.031, 19.864], [0.941, 0.062, 21.079], [2.543, 3.82, 17.627], [8.965, 7.266, 20.754], [8.14, 7.558, 12.257], [7.173, 5.2, 16.331], [6.898, 2.268, 19.382], [4.196, 9.001, 16.176], [0.712, 3.538, 13.105], [10.444, 9.3, 13.034], [1.899, 1.36, 17.288], [4.628, 3.855, 11.815], [6.27, 7.317, 17.218], [5.761, 0.301, 15.083], [4.802, 4.429, 14.041], [8.364, 2.826, 19.01], [2.985, 6.948, 15.238], [0.505, 8.993, 18.791], [1.673, 8.933, 16.176], [7.018, 8.166, 14.578], [1.679, 2.864, 16.812], [9.587, 10.075, 15.42], [6.899, 5.984, 17.645], [7.33, 8.58, 13.175], [5.946, 5.377, 18.695], [3.603, 1.076, 15.307], [8.319, 6.067, 18.24], [5.035, 3.1, 13.161], [2.945, 8.101, 16.326], [6.797, 2.059, 15.687]]}, "structure_after_r2SCAN": {"cell_angstrom": [10.5, 10.5, 30.0], "elements": "O Si Si Si O O O Si O O O O O O O Si O O Si Si O O Si O O Si O O Si O Si O Si O Si O O O Si O O O O O Si Si O O O Si O O O O Si O O Si O O O O O Si O Si O Si Si Si O O O O Hf O O O Hf Hf O Hf O Hf Hf O O Hf O O O O Hf O O O O Hf Hf O O O Hf O O Hf O O O O Hf O Hf Hf O O Hf Hf Hf O O O O O O O O O Hf O O Hf Hf Hf Hf O O O O Hf O O O O O O O O O O O O O O O O P O O O O P O P P O Po O P P Po", "tags": "000101011001010100111011011100010111100000010000100101010111101011000101121212111112222212121112122222221121222112121211212212111121221211222111111111111111111111111111111", "positions_angstrom": [[7.743, 0.365, 5.508], [9.655, 6.299, 8.127], [7.18, 1.645, 6.384], [8.705, 6.17, 11.105], [1.966, 5.513, 5.711], [2.365, 3.372, 9.591], [10.245, 7.582, 7.342], [2.895, 9.766, 10.097], [9.866, 1.067, 13.468], [6.762, 8.245, 5.314], [7.498, 1.3, 7.962], [0.63, 1.797, 11.058], [8.402, 5.485, 7.477], [6.14, 8.879, 12.378], [0.429, 5.288, 8.049], [1.553, 9.376, 12.632], [3.124, 0.401, 6.735], [3.268, 7.054, 7.473], [2.295, 6.624, 13.658], [0.636, 1.74, 12.694], [7.355, 5.399, 10.581], [9.973, 4.476, 5.757], [6.018, 6.296, 10.591], [5.501, 6.245, 12.125], [5.882, 6.712, 7.301], [10.356, 4.71, 13.334], [6.487, 7.759, 10.099], [6.96, 10.199, 10.119], [1.796, 0.036, 7.605], [5.55, 1.588, 6.184], [4.544, 6.226, 8.06], [1.794, 9.142, 11.074], [3.195, 3.532, 8.151], [9.373, 6.692, 9.7], [9.642, 10.008, 13.922], [1.78, 0.488, 13.036], [8.337, 8.536, 17.595], [1.057, 1.199, 8.499], [6.973, 10.341, 8.51], [4.412, 6.795, 5.175], [4.245, 4.676, 7.677], [9.366, 8.758, 5.323], [4.045, 2.17, 8.26], [6.68, 2.41, 13.306], [7.913, 9.271, 5.903], [8.308, 4.665, 6.08], [7.144, 5.593, 5.276], [2.264, 9.379, 8.65], [4.253, 1.772, 13.168], [2.872, 6.86, 5.895], [5.365, 10.351, 8.152], [4.725, 6.07, 9.651], [7.734, 9.245, 7.552], [4.369, 9.237, 10.505], [6.051, 6.814, 5.69], [2.934, 0.867, 10.278], [7.751, 3.126, 6.054], [5.941, 9.109, 10.778], [0.834, 5.982, 13.692], [3.078, 5.665, 12.603], [2.442, 8.221, 13.33], [1.903, 3.441, 7.139], [9.661, 5.181, 11.911], [0.908, 4.65, 6.616], [9.296, 4.5, 14.494], [4.545, 5.052, 12.622], [0.64, 10.018, 6.634], [0.274, 8.526, 6.143], [4.538, 0.976, 7.302], [1.722, 1.882, 9.86], [1.712, 7.989, 5.505], [8.161, 9.682, 13.294], [8.74, 9.218, 20.506], [2.395, 4.766, 22.976], [7.657, -0.592, 19.135], [10.368, 1.271, 22.769], [5.854, 6.574, 20.964], [2.396, 8.267, 22.979], [5.411, 1.369, 20.731], [2.265, 3.137, 19.503], [6.95, 0.051, 17.161], [10.118, 4.674, 20.666], [9.279, 0.772, 18.852], [3.862, 8.265, 24.376], [6.526, -0.478, 23.274], [7.641, 1.274, 22.977], [5.113, 4.772, 22.792], [6.526, 6.52, 23.274], [0.394, 3.073, 16.29], [5.156, -0.481, 24.749], [1.808, 1.272, 19.188], [7.972, 3.022, 24.793], [10.161, 8.009, 20.758], [6.357, 3.124, 21.222], [10.166, 6.357, 16.443], [7.638, 8.272, 22.979], [2.967, 6.604, 17.457], [3.861, 1.265, 24.376], [9.118, 1.271, 24.357], [10.411, 6.521, 24.724], [7.97, -0.476, 24.792], [10.367, 4.77, 22.769], [3.86, 4.766, 24.374], [5.113, 8.271, 22.793], [8.975, 3.11, 19.935], [2.178, -0.57, 19.612], [2.713, 6.515, 24.792], [4.975, 2.031, 16.084], [2.714, 3.016, 24.792], [5.157, 6.517, 24.749], [1.282, -0.484, 23.257], [2.562, 2.692, 14.983], [9.346, 4.505, 16.503], [1.282, 3.016, 23.254], [3.978, -0.12, 20.366], [2.713, -0.485, 24.797], [5.259, 4.679, 20.519], [9.118, 4.77, 24.356], [6.335, 8.58, 16.639], [1.154, 3.301, 21.138], [10.412, 3.017, 24.725], [4.138, 2.738, 20.091], [10.409, -0.48, 24.725], [5.157, 3.019, 24.75], [3.383, 5.088, 19.938], [5.114, 1.272, 22.793], [6.378, -0.492, 21.027], [0.787, 4.798, 18.99], [2.108, 6.398, 19.294], [1.151, 6.466, 21.092], [2.396, 1.264, 22.978], [10.199, 8.199, 16.925], [1.281, 6.517, 23.254], [9.117, 8.27, 24.357], [5.065, 8.429, 20.548], [7.64, 4.771, 22.977], [8.447, 2.697, 17.523], [5.927, 8.768, 18.708], [7.972, 6.52, 24.791], [6.526, 3.021, 23.275], [10.367, 8.27, 22.769], [3.259, 8.022, 19.802], [1.107, -0.823, 21.13], [2.578, 3.336, 17.446], [9.096, 6.35, 20.692], [8.196, 7.386, 12.202], [7.185, 4.461, 16.246], [7.059, 1.509, 19.338], [4.258, 8.454, 16.27], [0.694, 3.312, 13.072], [10.534, 9.046, 12.974], [2.004, 1.007, 16.555], [4.938, 3.685, 11.712], [6.272, 6.62, 17.039], [5.817, -0.222, 14.976], [4.938, 4.18, 13.96], [8.503, 2.081, 18.921], [3.123, 6.551, 15.053], [0.667, 8.204, 18.802], [1.763, 8.408, 16.169], [7.059, 7.782, 14.507], [1.83, 2.563, 16.38], [9.756, 9.621, 15.445], [6.899, 5.3, 17.52], [7.387, 8.351, 13.171], [5.996, 4.675, 18.595], [3.646, 0.844, 15.046], [8.322, 5.469, 18.083], [5.294, 2.879, 13.068], [3.015, 7.546, 16.283], [6.864, 1.391, 15.677]]}, "run_times": ["melt and quench of 2 cells with the learned potential PET-MAD, 64 runs (171 atoms): 2,550 to 6,141 s each on 4 vCPUs (AMD EPYC, Intel Xeon).", "r²SCAN relaxation, 126 runs (171 atoms): 370 to 3,231 s each on 16 vCPUs (AMD EPYC, Intel Xeon).", "HSE06 single point, 4 runs (171 atoms): 713 to 1,000 s each on 16 vCPUs (AMD EPYC)."]}